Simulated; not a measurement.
{"formula": "SrZnPF", "space_group": "P4/nmm", "property": "dielectric response", "method": {"name": "r²SCAN perturbation theory, at 0 K", "program": "dft", "known_error": "In our tests against measurements, in r²SCAN, electronic permittivities of main-group and closed-shell compounds were typically 4% too high (65 crystals), and static ones under 20 were 4% off (85, mostly measured at room temperature)."}, "notes": ["In our tests on crystals that have gaps under 1.5 eV and no Pb or Bi, the electronic permittivity was up to 40% off.", "The indices and the reflectance, at normal incidence, hold well below the gap and above the vibrations, and the polarisability is by Clausius and Mossotti's relation. A single permittivity is a mean over directions, and the single index and the reflectance follow from the mean electronic permittivity. The principal indices are listed lowest first, and the birefringence is their spread.", "Tensors have x along a and y in the plane of a and b, and a Born tensor is that of the atom at its site's listed position, with a row for each direction of the field.", "The listed frequencies are harmonic, at Γ and transverse, with each degenerate set given once. Stability away from Γ wasn't calculated.", "The remaining notes are on the crystal's structure and ground state.", "The gap in r²SCAN is typically 20 to 30% too narrow, by our tests."], "values": {"static_permittivity": 15.1, "electronic_permittivity": 6.24, "ionic_permittivity": 8.83, "refractive_index": 2.5, "principal_refractive_indices": [2.084, 2.681, 2.681], "birefringence": 0.596, "reflectance_below_the_gap": 0.183, "electronic_polarisability_Å3_per_formula_unit": 11.0, "static_permittivity_tensor": [[16.6, 0, 0], [0, 16.6, 0], [0, 0, 12.1]], "electronic_permittivity_tensor": [[7.19, 0, 0], [0, 7.19, 0], [0, 0, 4.34]], "born_charges_e": [{"site": "Sr", "mean": 2.85, "tensor": [[2.59, 0, 0], [0, 2.59, 0], [0, 0, 3.36]]}, {"site": "Zn", "mean": 1.55, "tensor": [[2.08, 0, 0], [0, 2.08, 0], [0, 0, 0.49]]}, {"site": "P", "mean": -2.7, "tensor": [[-3.32, 0, 0], [0, -3.32, 0], [0, 0, -1.47]]}, {"site": "F", "mean": -1.7, "tensor": [[-1.35, 0, 0], [0, -1.35, 0], [0, 0, -2.38]]}], "infrared_active_frequencies_cm-1": [76, 112, 206, 236, 250, 337], "permittivity_that_each_adds": [0.22, 1.07, 5.15, 0.89, 1.4, 0.11], "other_optical_frequencies_cm-1": [106, 130, 131, 179, 233, 240, 303, 312], "highest_polar_longitudinal_frequency_cm-1": 387}, "structure": {"origin_choice": 2, "cell": {"a": 4.014, "c": 9.014}, "sites": [["Sr", "2c", 0.25, 0.25, 0.3411], ["Zn", "2a", 0.75, 0.25, 0], ["P", "2c", 0.25, 0.25, 0.8394], ["F", "2b", 0.75, 0.25, 0.5]], "relaxed_in": "r²SCAN", "starting_structure": "a measured one from the Crystallography Open Database"}, "ground_state": {"method": "r²SCAN", "program": "dft", "energy_above_hull_meV_per_atom": 0, "magnetic_order": "none"}, "notes_on_the_results": {"notes": ["Of the 8.83 that the ions add to the mean permittivity, 5.15 comes from the vibration at 206 cm⁻¹ (kinetic energy 78% P and 20% Zn), 1.40 from that at 250 cm⁻¹ (49% F, 25% P and 21% Zn) and 1.07 from that at 112 cm⁻¹ (47% Sr, 33% Zn and 18% P). The lowest vibration that adds 0.1 or more is at 76 cm⁻¹ (48% Zn and 38% Sr), and adds 0.22. The polar vibrations' mean frequency, weighted by what each adds and taken over inverse squares, is 176 cm⁻¹.", "The lowest optical vibration's kinetic energy is 48% Zn and 38% Sr, and the highest one's 42% P, 40% F and 13% Zn.", "The structure's symmetry forbids piezoelectricity."]}, "run_times": {"this_property": ["r²SCAN DFPT Γ-point phonons, permittivity and Born charges with their ground state (8 atoms, 144 k-points, 768-point k-mesh for the field's response in a reduced basis): 94 s on 16 vCPUs (AMD EPYC)."]}}